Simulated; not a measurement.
{"formula": "Rh2Te", "space_group": "P-62m", "property": "band gap", "method": {"name": "HSE06, without phonons or spin–orbit coupling, but for the values that name the coupling", "program": "dft", "known_error": "In our tests HSE06 closed several narrow gaps, of up to 0.3 eV, and an optical one of 0.75 eV. A zero can also be false where the real crystal has a lower symmetry."}, "notes": ["The calculation keeps the crystal's symmetry, so it could miss a gap that needs orbitals or charges to order, or atoms to pair."], "values": {"band_gap_eV": 0.0, "band_gap_with_spin_orbit_eV": 0.0}, "measured": ["Measured on Rh2Te (phase not stated): band gap 0 eV (a metal, no gap)."], "structure": {"cell": {"a": 6.815, "c": 3.739}, "sites": [["Rh", "3f", 0.3871, 0, 0], ["Rh", "3g", 0.7332, 0, 0.5], ["Te", "1a", 0, 0, 0], ["Te", "2d", "1/3", "2/3", 0.5]], "relaxed_in": "r²SCAN", "starting_structure": "a calculated one from the Alexandria database"}, "ground_state": {"method": "r²SCAN", "program": "dft", "energy_above_hull_meV_per_atom": 82, "band_gap_eV": 0.0, "band_gap_with_spin_orbit_eV": 0.0, "magnetic_order": "none"}, "notes_on_the_results": {"notes": ["When HSE06 is made self-consistent with spin–orbit coupling, there is still no gap."]}, "run_times": {"this_property": ["HSE06 single point with band energies (9 atoms, 112 k-points, bands at 2 k-points): 36 s on 16 vCPUs (Intel Xeon).", "HSE06 single point (9 atoms, 112 k-points): 19 s on 16 vCPUs (Intel Xeon).", "r²SCAN+SOC single point with band energies (9 atoms, 225 k-points, with a search for the band edges over many further k-points): 16 s on 16 vCPUs (Intel Xeon).", "HSE06+SOC single point with band energies (9 atoms, 112 k-points, bands at 3 k-points): 5.1 min on 32 vCPUs (Intel Xeon).", "Together these used 3.0 vCPU-hours."]}}